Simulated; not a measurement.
{"formula": "Ni2Pt3Ge", "space_group": "Cmmm", "property": "relaxed structure and formation energy", "method": {"name": "r²SCAN", "program": "our DFT code", "known_error": "On magnetic metals in our tests, it missed measured formation enthalpies by 0.08 eV per atom and volumes by 2% on average. Its competing phases and elements may have used any of our builds. Put on one zero, their energies agreed within 0.13 meV per atom in nine of ten, but about one magnetic run in fifty ended in another state."}, "notes": ["A learned potential took the relaxation's first steps, and DFT finished it. No distortion of lower symmetry was looked for, except any that an order of spins or orbitals brings, so the crystal may be unstable against one.", "The values with spin–orbit coupling rest on a further run, with no atom moved and the spins started along c. All the others leave it out. In our tests on six compounds, our DFT code and VASP differed by 0.01 eV per atom on average in the coupling's effect on the formation energy.", "The hull is built from a list of measured and predicted phases of these elements, in the same method. Most of those were relaxed by a learned potential and then loosely by DFT, which in a few left the potential's cell as it was.", "In our tests the cohesive energies of 22 transition metals missed by 0.4 eV per atom on average, and a compound carries its elements' errors in proportion.", "The states at the Fermi level are averaged over about 0.1 eV.", "A label such as Ni1 counts that element's sites, in the structure's order.", "The formation energy is relative to ferromagnetic fcc Ni, fcc Pt and diamond Ge.", "Our list of phases has no other structure of this formula, so none was compared.", "r²SCAN can give a metal moments that are too large, or that the real one lacks, and can choose the wrong order."], "structure": {"cell": {"a": 3.867, "b": 11.915, "c": 7.152}, "sites": [["Ni", "2a", 0, 0, 0], ["Ni", "2d", 0, 0, 0.5], ["Ni", "4i", 0, 0.326, 0], ["Pt", "4l", 0, 0.5, 0.2306], ["Pt", "8n", 0, 0.1677, 0.255], ["Ge", "4j", 0, 0.3572, 0.5]], "relaxed_in": "r²SCAN", "before_relaxation": {"source": "a calculated one from the Alexandria database", "space_group": "Cmmm", "cell": {"a": 3.902, "b": 12.006, "c": 7.201}, "sites": [["Ni", "2a", 0, 0, 0], ["Ni", "2d", 0, 0, 0.5], ["Ni", "4i", 0, 0.3269, 0], ["Pt", "4l", 0, 0.5, 0.2312], ["Pt", "8n", 0, 0.1678, 0.2571], ["Ge", "4j", 0, 0.3555, 0.5]]}}, "values": {"formation_energy_eV_per_atom": -0.181, "energy_above_hull_meV_per_atom": 85, "cohesive_energy_eV_per_atom": 5.22, "band_gap_eV": 0.0, "states_at_fermi_level_per_eV_per_atom": 0.69, "unenhanced_sommerfeld_coefficient_mJ_per_K2_per_mol_of_atoms": 1.63, "density_g_per_cm3": 15.63, "volume_Å3_per_atom": 13.73, "magnetic_order": "antiferromagnetic", "kind_of_order_is_decided_in_this_method": true, "net_moment_μB_per_formula_unit": 0.0, "formation_energy_with_spin_orbit_eV_per_atom": -0.163, "band_gap_with_spin_orbit_eV": 0.0, "states_at_fermi_level_with_spin_orbit_per_eV_per_atom": 0.74, "dimensions_of_bonding": 3, "is_polar": false, "nearest_neighbours_Å": {"Ni–Pt": 2.54, "Pt–Ge": 2.57, "Ni–Ge": 2.58}, "neighbours": {"Ni1": "8 Pt (4 at 2.54 and 4 at 2.71 Å) and 4 Ni at 2.83 Å [cuboctahedron]", "Ni2": "4 Ge at 2.58 Å and 8 Pt (4 at 2.66 and 4 at 2.73 Å) [cuboctahedron]", "Ni3": "8 Pt (2 at 2.62, 2 at 2.65 and 4 at 2.66 Å) and 4 Ni (2 at 2.65 and 2 at 2.83 Å) [cuboctahedron]", "Pt1": "6 Ni (2 at 2.54, 2 at 2.65 and 2 at 2.73 Å), 2 Ge at 2.57 Å and 4 Pt at 2.79 Å [cuboctahedron]", "Pt2": "5 Ni (1 at 2.62, 3 at 2.66 and 1 at 2.71 Å), 3 Ge (2 at 2.63 and 1 at 2.86 Å) and 4 Pt (2 at 2.75 and 2 at 2.79 Å) [cuboctahedron]", "Ge": "8 Pt (2 at 2.57, 4 at 2.63 and 2 at 2.86 Å) and 2 Ni at 2.58 Å"}, "shortest_distances_of_other_pairs_Å": {"Ge–Ge": 3.2}, "lowest_mixture_of_other_formulas": [{"formula": "Pt2Ge", "space_group": "I4/mmm", "share_of_atoms": 0.5, "formation_energy_eV_per_atom": -0.428, "structure_is_by_analogy": true}, {"formula": "Ni3Pt", "space_group": "Pm-3m", "share_of_atoms": 0.333, "formation_energy_eV_per_atom": -0.09, "structure_is_from": "the Materials Project"}, {"formula": "NiPt", "space_group": "P4/mmm", "share_of_atoms": 0.167, "formation_energy_eV_per_atom": -0.132, "structure_is_from": "the Materials Project"}], "energy_above_that_mixture_meV_per_atom": 85}, "run_times": {"relaxation_and_ground_state": ["The learned potential PET-OMat, first guess at the structure, which DFT may not use (12 atoms): 13 s on 4 vCPUs (AMD EPYC).", "Our DFT code, r²SCAN single point, 8 runs (12 atoms): from 14 s (225 k-points, light settings) to 69 s (225 k-points, spin-polarised, light settings) on 4 vCPUs, summing to 5.4 min.", "Our DFT code, r²SCAN single point, 17 runs (spin-polarised): from 15 s (12 atoms, 300 k-points, light settings) to 67 s (48 atoms, 100 k-points, light settings) on 16 vCPUs, summing to 8.7 min.", "Our DFT code, r²SCAN relaxation, 3 runs (spin-polarised): from 17 s (12 atoms, 240 k-points, 5 steps) to 80 s (24 atoms, 300 k-points, 4 steps) on 16 vCPUs, summing to 2.3 min.", "Our DFT code, r²SCAN single point with band energies (24 atoms, 300 k-points, bands at 150 k-points, spin-polarised): 1.7 min on 16 vCPUs (AMD EPYC).", "Our DFT code, r²SCAN single point with density of states (24 atoms, 54 k-points, 432-point k-mesh for the density of states, spin-polarised): 40 s on 16 vCPUs (AMD EPYC).", "Our DFT code, r²SCAN+SOC single point with density of states (24 atoms, 54 k-points, 432-point k-mesh for the density of states): 3.9 min on 16 vCPUs (Intel Xeon).", "Together these used 5.0 vCPU-hours."]}}